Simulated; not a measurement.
{"formula": "Ag2HgGeS4", "space_group": "Pc", "property": "electronic permittivity and Born charges", "method": {"name": "HSE06 perturbation theory, with the ions held, on the structure from r²SCAN", "program": "dft", "known_error": "In our tests of HSE06 on 19 crystals without moments, the electronic permittivity was typically 2% from the measured one, and at worst 35% too low."}, "notes": ["Those differ slightly, which adds to the error of any difference between the runs, and can by itself fail a check.", "The structure's stability wasn't tested in HSE06.", "The values leave out spin–orbit coupling.", "The remaining notes are on the crystal's structure and ground state.", "r²SCAN puts Cu's and Ag's filled d levels too high, so such a compound's gap is typically 0.6 to 1.1 eV too narrow, and can close."], "caution": "Some of these results are doubtful; see the notes after them.", "values": {"electronic_permittivity": null, "refractive_index": null, "principal_refractive_indices": null, "birefringence": null, "reflectance_below_the_gap": null, "electronic_polarisability_Å3_per_formula_unit": null, "electronic_permittivity_tensor": null, "born_charges_e": null}, "structure": {"cell": {"a": 6.661, "b": 6.928, "c": 10.405, "beta": 129.46}, "sites": [["Ag", "2a", 0, 0.1512, 0], ["Ag", "2a", 0.2283, 0.317, 0.7537], ["Hg", "2a", 0.7211, 0.3116, 0.2383], ["Ge", "2a", 0.491, 0.1822, 0.4975], ["S", "2a", 0.1596, 0.1835, 0.5001], ["S", "2a", 0.3676, 0.3322, 0.267], ["S", "2a", 0.6081, 0.1179, 0.9922], ["S", "2a", 0.8278, 0.3295, 0.7285]], "relaxed_in": "r²SCAN", "starting_structure": "a calculated one from the Materials Project"}, "ground_state": {"method": "r²SCAN", "program": "dft", "energy_above_hull_meV_per_atom": 0, "magnetic_order": "none"}, "notes_on_the_results": {"notes": ["The numbers that follow are only as calculated, and are too unsure to count as results. The response to a field didn't converge with the k-points of our usual mesh, and no finer one was run.", "Electronic permittivity ε∞, with the ions held: 6.14 along b, and from 6.03 to 6.43 in the plane of a and c, with a mean of 6.20. Well below the gap and above the vibrations, the mean gives a refractive index of 2.490, and the birefringence is 0.079.", "Born charges in e, as means over directions, with their range over an element's sites: Ag +1.11 to +1.13, Hg +2.67, Ge +2.95, S −1.98 to −1.96.", "Where the gap without exact exchange is narrow or closed, as it is here, HSE06's electronic permittivity can be far off."]}, "run_times": {"this_property": ["HSE06 single point (16 atoms, 24 k-points): 68 s on 16 vCPUs (AMD EPYC).", "HSE06 DFPT permittivity and Born charges with their ground state (16 atoms, 24 k-points): 17 min on 32 vCPUs (AMD EPYC).", "r²SCAN DFPT permittivity and Born charges with their ground state (16 atoms, 24 k-points): 1.9 min on 16 vCPUs (AMD EPYC).", "r²SCAN DFPT permittivity and Born charges with their ground state (16 atoms, 72 k-points, 294-point k-mesh for the density and further k-points of its own for the field's response): 6.9 min on 16 vCPUs (AMD EPYC).", "Together these used 12 vCPU-hours."]}}